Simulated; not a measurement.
{"formula": "Zr4SnSi", "space_group": "P4/mcc", "property": "plasma frequency and Fermi velocity", "method": {"name": "r²SCAN", "program": "The DFT code and BoltzTraP2 26.3.1", "known_error": "In our tests on 28 metals, its plasma frequencies missed the measured ones by 13% in the median and were mostly too high, most of all in the magnets Fe and FeSn, at 1.7 and 2.6 times the measured."}, "notes": ["BoltzTraP2 interpolated the bands from 3570 irreducible k-points. The sums over the Fermi surface are at 300 K, without spin–orbit coupling. The plasma frequency is Drude's, unscreened. All electrons are taken to have one mean free path λ, which isn't calculated. Correlations that make electrons heavier are left out."], "values": {"plasma_frequency_eV": 2.93, "rms_fermi_velocity_1e5_m_per_s": 3.88, "resistivity_times_mean_free_path_1e-16_ohm_m2": 24.3, "lowest_plasma_frequency_eV": 2.4, "highest_plasma_frequency_eV": 3.77, "resistivity_times_mean_free_path_along_best_axis_1e-16_ohm_m2": 15.9, "resistivity_times_mean_free_path_along_worst_axis_1e-16_ohm_m2": 33.1}, "structure": {"cell": {"a": 6.776, "c": 5.531}, "sites": [["Zr", "8m", 0.1662, 0.3577, 0], ["Sn", "2a", 0, 0, 0.25], ["Si", "2c", 0.5, 0.5, 0.25]], "relaxed_in": "r²SCAN", "starting_structure": "a calculated one from the Alexandria database"}, "ground_state": {"method": "r²SCAN", "program": "dft", "energy_above_hull_meV_per_atom": 63, "magnetic_order": "none"}, "notes_on_the_results": {"notes": ["The plasma frequency is 2.40 eV in the ab plane and 3.77 along c, with a root mean square of 2.93. On their own k-mesh, these sums have 0.46 states per eV and atom at the Fermi level.", "The resistivity times λ is 33.1 × 10⁻¹⁶ Ω m² in the ab plane and 15.9 along c, with a harmonic mean of 24.3."]}, "run_times": {"this_property": ["r²SCAN single point with band energies (12 atoms, 160 k-points, bands at 42 k-points): 20 s on 4 vCPUs (AMD EPYC).", "r²SCAN single point with band energies, 12 runs (12 atoms, 160 k-points): from 10 s (bands at 90 k-points) to 43 s (bands at 1,320 k-points) on 16 vCPUs (AMD EPYC), summing to 4.8 min.", "BoltzTraP2, band interpolation and Boltzmann transport, 5 runs (12 atoms, 10 bands): from 2 s (90 irreducible k-points) to 15 s (1,320 irreducible k-points) on 4 vCPUs (AMD EPYC), summing to 30 s.", "BoltzTraP2, band interpolation and Boltzmann transport (12 atoms, 10 bands, 3,570 irreducible k-points): 88 s on 32 vCPUs (AMD EPYC).", "Together these used 2.1 vCPU-hours."]}}